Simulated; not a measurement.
{"formula": "Ta5W4Mo", "space_group": "P4/mmm", "property": "electric field gradients and quadrupole couplings", "method": {"name": "r²SCAN", "program": "dft", "known_error": "In our tests on 74 crystals, 83 quadrupole couplings of various elements lay typically 10% from the measured ones, and within 25% four times in five, though small ones can be far off."}, "notes": ["The gradients are for atoms at rest. Vzz is the tensor's principal value of largest size. A coupling is the size of eQVzz/h, for the isotope's tabulated quadrupole moment Q (Stone, IAEA, INDC(NDS)-0833, 2021). A site's number counts its element's sites in the structure's order.", "Spin–orbit coupling is left out, which can move the gradients at and beside Ta and W. In our tests it moved some heavy elements' by next to nothing, and Bi's in Bi₂Se₃ by over half.", "We haven't compared a gradient at W1 and W2 with measurement, so the known error doesn't cover it."], "caution": "Some of these results are doubtful; see the notes after them.", "structure": {"cell": {"a": 3.221, "c": 16.165}, "sites": [["Ta", "1a", 0, 0, 0], ["Ta", "2g", 0, 0, 0.2003], ["Ta", "2g", 0, 0, 0.4007], ["W", "2h", 0.5, 0.5, 0.1001], ["W", "2h", 0.5, 0.5, 0.3002], ["Mo", "1d", 0.5, 0.5, 0.5]], "relaxed_in": "r²SCAN", "starting_structure": "a calculated one from the Alexandria database"}, "values": {"sites": {"Ta1": {"Vzz_1e21_V_per_m2": null}, "Ta2": {"Vzz_1e21_V_per_m2": null}, "Ta3": {"Vzz_1e21_V_per_m2": null}, "W1": {"Vzz_1e21_V_per_m2": 0.72, "asymmetry": 0.0}, "W2": {"Vzz_1e21_V_per_m2": 0.36, "asymmetry": 0.0}, "Mo": {"Vzz_1e21_V_per_m2": -0.39, "asymmetry": 0.0, "Vzz_axis": "along c", "isotope": "95Mo", "quadrupole_coupling_size_MHz": 0.207, "highest_NQR_line_MHz": 0.062}}}, "ground_state": {"method": "r²SCAN", "program": "dft", "energy_above_hull_meV_per_atom": 10, "magnetic_order": "none"}, "notes_on_the_results": {"notes": ["In 10²¹ V/m², Vzz comes out as +0.22 (asymmetry 0.00) at Ta1, +0.63 (asymmetry 0.00) at Ta2 and +0.16 (asymmetry 0.00) at Ta3. That isn't given as a value, since it changes much with the k-points.", "By Löwdin's projections, Mo's d orbitals hold 5.42 electrons, and dxy + dx²−y² − (dxz + dyz)/2 − dz² is +0.01, with z along the axis of Vzz. These counts move charge from anions to cations, so they compare only between sites with like neighbours, and to about 0.03 electron. A positive imbalance makes Vzz more positive, but uneven p orbitals, which aren't counted, often outweigh it.", "At W1 and W2, a coarser mesh of k-points may change the gradient by up to a quarter, or by 0.04 × 10²¹ V/m² where it is small."]}, "run_times": {"this_property": ["r²SCAN single point with electric field gradients, 2 runs (10 atoms): 9 s (1,176 k-points) and 15 s (2,352 k-points) on 16 vCPUs (AMD EPYC).", "r²SCAN single point (10 atoms, 512 k-points): 24 s on 4 vCPUs (AMD EPYC).", "Together these used 8.0 vCPU-minutes."]}}